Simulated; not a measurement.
{"material": "amorphous In₆₆Sn₂₃Zr₁₁ oxide", "nominal_atomic_percent": {"In": 24.72, "O": 62.55, "Sn": 8.61, "Zr": 4.12}, "how_its_cells_were_made": "The learned potential PET-MAD-S 1.6 cooled 6 melts of about 97 atoms (starting temperature 3600 to 4200 K) at 80 to 280 K/ps, with its pressure corrected to DFT's, to 45% of their starting temperature, and then to 300 K in a few ps. VASP, in r²SCAN+rVV10 without spin, then relaxed each glass's atoms and volume at 0 K. Springs kept the hot anions from pairing. So fast a quench leaves more disorder than a real glass has, and the composition may really crystallise or unmix.", "cell": "Number 6 of 6. One cell's values scatter about the glass's.", "atoms_in_the_cell": {"In": 24, "O": 60, "Sn": 8, "Zr": 4}, "structure": {"method": "A learned potential's quench, last relaxed in r²SCAN+rVV10 by our DFT code.", "cubic_cell_side_angstrom": 10.801, "positions_angstrom": {"In": [[7.84, 4.58, 3.52], [5.6, 0.93, 7.09], [7.76, 7.1, 1.14], [2.54, 2.17, 1.73], [2.28, 8.29, 3.89], [5.24, 6.48, 4.09], [8.15, 4.03, 0.13], [4.11, 8.33, 7.05], [2.56, 10.55, 9.54], [6.98, 9.49, 5.09], [0.78, 10.28, 6.69], [2.18, 7.91, 0.66], [10.29, 1.3, 0.69], [5.23, 9.41, 2.13], [7.03, 1.27, 2.27], [0.84, 4.57, 10.53], [4.89, 3.17, 4.59], [2.3, 5.54, 5.86], [7.16, 4.12, 6.88], [2.51, 2.6, 7.42], [5.77, 9.53, 9.94], [8.35, 1.07, 8.46], [8.42, 1.53, 5.32], [1.2, 7.56, 8.43]], "O": [[1.3, 6.54, 10.15], [7.01, 5.76, 10.41], [1.49, 3.48, 3.18], [8.94, 2.84, 7.14], [5.78, 0.12, 3.65], [1.32, 6.3, 4.13], [6.03, 5.41, 7.98], [10.07, 0.62, 9.45], [5.96, 0.42, 0.66], [7.73, 7.95, 6.5], [3.46, 4.14, 1.32], [8.78, 7.58, 9.96], [1.39, 4.15, 8.51], [3.79, 4.9, 4.13], [0.34, 0.86, 2.75], [9.57, 10.14, 1.03], [3.6, 1.84, 3.45], [9.03, 8.01, 2.5], [5.7, 8.07, 8.39], [9.74, 4.17, 9.59], [6.48, 2.45, 5.85], [8.5, 2.23, 1.07], [8.88, 5.32, 1.82], [6.24, 8.36, 0.75], [10.5, 0.88, 5.57], [3.02, 6.55, 7.68], [2.38, 9.17, 7.78], [6.48, 3.02, 3.16], [3.66, 7.36, 5.24], [0.81, 8.35, 2.36], [3.33, 1.2, 0.13], [7.77, 9.99, 9.28], [7.6, 0.13, 6.61], [4.11, 6.01, 10.18], [10.37, 8.71, 4.83], [6.19, 5.79, 2.28], [3.71, 4.2, 6.64], [6.04, 3.35, 0.34], [6.22, 8.22, 3.67], [8.7, 5.68, 7.41], [6.61, 2.14, 8.7], [3.99, 3.11, 9.01], [10.33, 8.75, 7.69], [0.91, 3.53, 6.01], [3.68, 9.15, 10.69], [3.35, 6.98, 2.24], [3.89, 1.59, 6.01], [0.37, 6.23, 6.86], [9.33, 5.99, 4.52], [4.7, 0.22, 8.84], [1.62, 0.9, 8.04], [0.76, 5.59, 1.63], [0.95, 2.67, 0.48], [8.37, 0.02, 3.71], [5.02, 9.91, 5.98], [6.48, 5.07, 5.07], [2.11, 10.06, 5.09], [0.88, 9.21, 10.15], [9.27, 3.06, 4.13], [3.4, 9.77, 2.89]], "Sn": [[4.11, 5.05, 8.46], [9.58, 7.33, 6.08], [9.65, 9.42, 9.87], [10.38, 6.58, 2.89], [5.17, 5.11, 0.73], [3.84, 0.15, 4.5], [2.44, 5.2, 2.68], [5.11, 1.84, 10.16]], "Zr": [[0.31, 2.39, 4.31], [10.38, 4.3, 7.59], [10.08, 9.82, 3.03], [7.36, 6.97, 8.51]]}}, "density": {"method": "The volume that VASP's r²SCAN+rVV10 gave after the learned potential's quench.", "known_error": "It was 4% from the measured density (root mean square) in 45 oxide glasses and dense films.", "g_per_cm3": 6.63}, "thermal_conductivity": {"method": "Calculated by the harmonic theory of Allen and Feldman, in r²SCAN+rVV10 without spin, by our plane-wave PAW DFT code. That relaxed the cell's atoms again at its volume, to 0.003 eV/Å, and found its force constants by perturbation theory, at 500 eV and Γ. They were interpolated to 4×4×4 wavevectors, with the long-ranged forces of the Born charges. A mode's diffusivity sums its couplings to the others by the heat flux, and we gave that sum's delta function a Gaussian's standard deviation of 1.1 meV, which is four spacings of the lower half of the modes. The modes have Bose–Einstein statistics, and the structure is frozen at every temperature. Anharmonicity, the long free paths of sound waves, any electrons' heat and a film's interfaces are left out.", "known_error": "It usually reads low, and it failed its check on films. For about 55 bulk oxide glasses at room temperature, it gave a median 0.8 of the measured value, and 0.65 to 1.1 for eight in ten. About a quarter of those were measured as diffusivities, which we multiplied by our own heat capacities. For 19 oxide and nitride films the median was 0.8 too, but that range was 0.5 to 1.6, and it predicted the changes between one laboratory's films no better than assuming none. In–Zn and In–Ga–Zn oxides read 0.45 to 0.75, and no oxide of Hf or Zr could be checked. Other temperatures are nearly unchecked, and the cold values can be much lower still, as Si₃N₄'s was at 100 K.", "at_300_k_w_per_m_k": 0.831, "along_x_y_and_z_at_300_k_w_per_m_k": [0.806, 0.876, 0.811], "by_temperature_w_per_m_k": {"100 K": 0.456, "150 K": 0.607, "200 K": 0.711, "250 K": 0.782, "300 K": 0.831, "400 K": 0.89, "500 K": 0.922, "600 K": 0.941}}, "dielectric_response": {"method": "Perturbation theory in r²SCAN+rVV10 by our DFT code, on a shifted 2×2×2 mesh, with the ions' part from the harmonic modes at Γ. One soft mode can dominate that part in a cell.", "known_error": "These weren't themselves checked against measurements. In 356 oxide cells both constants were a median 2% above those of a method in VASP, whose static constant erred by about 25% against measured oxides. That one was 1.6 to 1.8 times too high for five of nine films with much La or Zr, and only 0.4 to 0.6 of the four highest measured constants, those of Nb₂O₅, SrTa₂O₆, LaLuO₃ and a bismuth borate.", "electronic_dielectric_constant": 4.38, "static_dielectric_constant": 18.3, "mean_born_charges_e": {"In": 3.31, "O": -2.21, "Sn": 4.05, "Zr": 5.12}}, "notes_on_the_results": {"remarks": ["3 of the 6 melts showed Bragg peaks at first, and ended amorphous only when cooled again, faster."]}, "run_times": ["r²SCAN+rVV10 relaxation, perturbation theory with a field and Allen–Feldman sums in our DFT code (96 atoms): 598 s on 16 vCPUs (AMD EPYC)."]}